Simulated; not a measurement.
{"title": "Selective deposition: H₂ [hydrogen] on what Mo(C₆H₆)₂ [bis(benzene)molybdenum] leaves on amorphous SiO₂ with 4.1 OH per nm²", "notation": "A star marks what is bound to the surface. ·H marks a molecule or ligand that has taken up a hydrogen. C₆H₆ is benzene. ·H₂ marks one that has taken up two. Where an atom is called the face's, it may be the fragment's.", "series": [{"series": "Selective deposition: H₂ [hydrogen] on what Mo(C₆H₆)₂ [bis(benzene)molybdenum] leaves on each surface", "what_changes": "the surface"}, {"series": "Selective deposition: H₂ [hydrogen] on what each precursor leaves on amorphous SiO₂ with 4.1 OH per nm²", "what_changes": "the precursor"}, {"series": "Selective deposition: each co-reactant on what Mo(C₆H₆)₂ [bis(benzene)molybdenum] leaves on amorphous SiO₂ with 4.1 OH per nm²", "what_changes": "the co-reactant"}], "method": {"slab": "The slab was cut from a glass that the learned potential PET-MAD-S 1.6 quenched from the melt, and that r²SCAN+rVV10 relaxed to zero stress. Its lower part is held, and the cut bonds there are capped with H or OH. That potential chose which silanols to condense, and annealed the top, and r²SCAN+rVV10 then chose among several forms. It carries the product of the fastest first reaction that was found, O–H* + Mo(C₆H₆)₂ → O–Mo(C₆H₆)(C₆H₆·H)*. For this record DFT relaxed all but the 34 held atoms of the slab's 126 (MoSi₂₉C₁₂H₂₄O₆₀), in a periodic cell of 12.05 by 12.04 Å at 91° (1.45 nm²) that is 30 Å high.", "dft": "Plane-wave PAW DFT, with a cutoff of 540 eV (around which the plane waves fade out), the Γ point alone, Gaussian smearing of 0.01 eV and a dipole correction. Each gas is one molecule in a box, at the same cutoff. Structures were converged on r²SCAN+rVV10's own forces, to 0.03 eV/Å unless a doubt says otherwise, by our optimiser, in which a learned potential only chooses the next point. Each energy is then a single point with a search for lower electronic states, magnetic ones included. The values in HSE06-D3(BJ), optB88-vdW, rev-vdW-DF2 and ωB97M-V are such single points on r²SCAN+rVV10's structures, and not those methods' own minima or saddles.", "search_for_poses": "The bound state is the lowest unreacted one that the searches for reactions met, so only places near the reacting sites were tried.", "search_for_reactions": "The sorts of reaction were chosen by rule, from the molecule's groups and the face's sites. Each was searched with the potential PET-MAD (PET-MAD-S 1.6, learned from r²SCAN without spin), with D3(BJ) added, from many docked starts at a few sites of each kind, by climbing from half-made bonds and by driving them. A second search with a learned potential proposed further paths. DFT followed the likeliest paths of the likeliest sorts, going by their tops and by how firmly their products are held. A product is its own path's, where one was joined, and a lower one may lie at another site. A saddle has a negative curvature in DFT, and was followed down on both sides. No barrier was searched for between the gas, the bound state and a path's own start. A lower path, or another reaction altogether, may exist.", "warnings": "The optimiser's points go through the program's interface for dynamics, which can warn of a trajectory's energy whenever the search jumps to an unrelated structure. A real change of electronic state at a given structure shows against its single point, and is then listed as a doubt.", "states": "All of these are r²SCAN+rVV10's, unless a key names another method. An atom's number is its place in the cell, and a bonded neighbour is any atom within about 1.3 times the sum of the covalent radii, which at a saddle can be a mere contact. Energies count from the surface before the step, with any arriving gas far away. An imaginary wavenumber is from DFT's curvature along a direction that the optimiser's model gave, so its size is a lower limit. A slab's gap and edges are those of the whole thin slab at its k-points, surface states and underside included, so they aren't the material's own. Where a molecule has no bound empty level, its LUMO is a state of its box. The dipole is the whole cell's, and is positive where its positive end is on top. Lists of vibrations hold the other atoms still, and so can give a smaller imaginary one. Positions are those of the molecule and the atoms that hold it, with the vacuum along +z."}, "known_errors": ["This method's transition states missed our check against measurements: r²SCAN+rVV10 put 18 of 19, mostly of small molecules on silicon and metals, lower against the gas than experiments do, and was off by 0.38 eV on average (76% of their mean size, or 3.7 decades in a rate at 250 °C), and rev-vdW-DF2 by 0.30 eV (59%). A second check judged r²SCAN+rVV10's mean errors by pass marks that we fixed beforehand. Its measurements are mostly of small molecules, and its desorptions mostly of weakly bound ones, near 200 K. The 55 free-energy barriers to desorption from metals were 22% off, mostly too high, which passes, but is no better than guessing one value for all (rev-vdW-DF2 was 30% off, mostly too low, and misses). Without Au and Ag r²SCAN+rVV10's error is 32%, which would miss. The 31 on bare oxides and graphite were 18% off, which passes (rev-vdW-DF2 was 29% off, and misses). The 20 prefactors of desorption were 1.5 decades off, mostly too high, which only just passes, but is no better than guessing one value for all. The 16 free-energy barriers to a first reaction on metals were 26% off, mostly too low, which misses (rev-vdW-DF2 was 26% off, mostly too low, and misses). The 14 free-energy barriers to a layer's decomposition on metals were 51% off, mostly too high, which misses, and is no better than guessing one value for all (rev-vdW-DF2 was 50% off, and misses). The worst was four times too high, in a perfect layer that left its fragments no free site, and 3 more layers gave no value. The 10 chances that a precursor reacts at a collision were 4.2 decades off, too high in 8, which misses, and is no better than guessing one value for all (rev-vdW-DF2 was 4.0 decades off, too high in 8, and misses). About half of those references are our estimates from the dose that saturates a face, whereas the calculation is for its best site. The 12 chances that H₂ or CH₄ reacts at a collision with a metal were 1.6 decades off, too high in 12, which passes (rev-vdW-DF2 was 1.0 decades off, too high in 10, and passes). The 43 full layers' densities were 27% off, which misses. On metals the outcome was right for 42 of 43 molecules that react on heating, and 18 of 27 that leave whole, which misses. Another 5 of its slowest cases hadn't ended. No rate was checked for a precursor of Mo, Ru or Hf, on a native oxide, or for any precursor on a layer.", "In r²SCAN+rVV10, 39 bound states moved by 0.02 eV on average (1% of the binding), and by 0.2 eV at most. The tops of 34 fastest reactions moved by 0.11 eV (11% of the barrier): four were lower by 0.1 to 0.5 eV, and three were higher, the worst by 0.8 and 1.2 eV. Once a slower reaction's top fell by 0.5 eV, which made it the fastest. Both searches share their potentials and their rules for sites, so they can miss the same path.", "Outside the rates, energies are electronic ones, extrapolated to no smearing, with no zero-point, thermal or entropy terms and no spin–orbit coupling. They hold for this slab and coverage, and the slab's size wasn't varied for this case.", "The face is one ideal slab, without steps, defects or impurities other than any that its description names, and it carries one such molecule in each cell.", "These are calculated steps on ideal slabs, and no forecast of whether or where a film grows, even where the methods agree. A rule that we built on such steps called 22 of 50 published cases of selective deposition rightly (44%), where always saying “no selectivity” gets 25.", "The SiO₂ slab isn't in its lowest form. The values here count from the slab as it was prepared, unless they say otherwise."], "doubts": ["This is one patch of 1.5 nm² of one glass, whose sites differ from each other and from other patches'. It has strained small rings, and hollows about 5 Å deep.", "The fragment is taken as given. By r²SCAN+rVV10 at 250 °C and 10 Pa it forms at 10^-0.2 s⁻¹ for each site, and falls back at 10^5.0 s⁻¹. That first reaction has doubts of its own."], "binding": {"value": {"quantity": "adsorption energy, which is negative where it binds. With its sign turned it's the barrier to desorption, if none lies in the way of adsorption", "eV": {"r²SCAN+rVV10": -0.09, "HSE06-D3(BJ)": -0.11, "optB88-vdW": -0.11, "rev-vdW-DF2": -0.09, "ωB97M-V": -0.11}, "agreement": "The slab's 5 methods with dispersion agree on the sign, and span 0.02 eV, about a value near zero."}, "held_by": "no bond or hydrogen bond, going by distances", "shortest_distances_Å": {"its H to the face's H": 2.26}, "states": {"the surface alone": {"bonded_neighbours_Å": {"H93": "O92 0.96"}, "bader_charges_e": {"H93": 0.6}, "gap_eV": {"r²SCAN+rVV10": 2.54, "HSE06-D3(BJ)": 3.38}, "band_edges_from_the_vacuum_eV": {"r²SCAN+rVV10": {"highest_filled": -4.63, "lowest_empty": -2.09}, "HSE06-D3(BJ)": {"highest_filled": -5.03, "lowest_empty": -1.65}}, "dipole_e_Å": -0.09}, "the free molecule": {"bonded_neighbours_Å": {"H127": "H128 0.74", "H128": "H127 0.74"}, "bader_charges_e": {"H127": 0.0, "H128": 0.0}, "homo_lumo_gap_eV": {"r²SCAN+rVV10": 10.91, "HSE06-D3(BJ)": 11.49}}, "the bound molecule": {"bonded_neighbours_Å": {"H93": "O92 0.96", "H127": "H128 0.75", "H128": "H127 0.75"}, "bader_charges_e": {"H93": 0.61, "H127": 0.02, "H128": -0.02, "sum over the atoms from the gas": 0.0}, "gap_eV": {"r²SCAN+rVV10": 2.53, "HSE06-D3(BJ)": 3.37}, "dipole_e_Å": -0.08}}, "vibrations": {"method": "r²SCAN+rVV10, harmonic, with imaginary wavenumbers written as negative", "moving_atoms": "H2", "zero_point_energy_less_the_reactants_eV": 0.07, "wavenumbers_per_cm": [4358, 386, 276, 178, 158, 125]}, "positions_Å": "O92 11.21 0.86 15.81; H93 11.04 1.57 16.44; H127 9.44 2.94 17.31; H128 10.01 3.08 17.77"}, "reactions": [{"sort": "scission of its H–H bond across the fragment's bond to the face", "equation": "Mo(C₆H₆)(C₆H₆·H)* + H₂ → MoH(C₆H₆)(C₆H₆·H)* + H*, with that H on an atom that held the fragment, and then MoC₁₂H₁₄ leaves to the gas", "reacting_bonds": {"where_the_path's_search_began": "with its hydrogen going to an O atom bonded to one Mo and one Si", "bonds_to_form": ["H128–O98", "Mo102–H127"], "bonds_to_break": ["H127–H128"], "bonds_free_to_break_or_stay": ["Mo102–O98"]}, "outcome": "Two saddles were found on the path. Another proposed path has a saddle 0.29 eV lower in r²SCAN+rVV10, but was passed over, as its product was poorer or its other stages higher or not found. The by-product was then taken away and the rest relaxed by DFT, with no saddle for its leaving searched for.", "doubts": ["Some of these results are doubtful; see the notes after them."], "values": [{"quantity": "barrier, from the bound molecule to the highest saddle", "eV": {"r²SCAN+rVV10": 0.69, "HSE06-D3(BJ)": 0.66, "optB88-vdW": 0.68, "rev-vdW-DF2": 0.68, "ωB97M-V": 0.68}, "agreement": "The slab's 5 methods with dispersion span 0.03 eV, or 4% of r²SCAN+rVV10's value."}, {"quantity": "energy of the highest saddle, from the reactants apart", "eV": {"r²SCAN+rVV10": 0.59, "HSE06-D3(BJ)": 0.55, "optB88-vdW": 0.57, "rev-vdW-DF2": 0.6, "ωB97M-V": 0.57}, "agreement": "The slab's 5 methods with dispersion agree on the sign, and span 0.05 eV, or 8% of r²SCAN+rVV10's value."}, {"quantity": "reaction energy with all the products on the surface, from the reactants apart", "eV": {"r²SCAN+rVV10": -0.12, "HSE06-D3(BJ)": -0.27, "optB88-vdW": 0.01, "rev-vdW-DF2": -0.04, "ωB97M-V": -0.12}, "agreement": "The slab's 5 methods with dispersion lie on both sides of zero, and span 0.28 eV, or 233% of r²SCAN+rVV10's value."}, {"quantity": "reaction energy with the by-product in the gas, from the reactants apart", "eV": {"r²SCAN+rVV10": 1.17, "HSE06-D3(BJ)": 1.14, "optB88-vdW": 1.54, "rev-vdW-DF2": 1.15, "ωB97M-V": 1.25}, "agreement": "The slab's 5 methods with dispersion agree on the sign, and span 0.40 eV, or 34% of r²SCAN+rVV10's value."}, {"quantity": "desorption energy of the by-product, which includes the surface's relaxation afterwards, with no barrier searched for", "eV": {"r²SCAN+rVV10": 1.28, "HSE06-D3(BJ)": 1.42, "optB88-vdW": 1.52, "rev-vdW-DF2": 1.19, "ωB97M-V": 1.37}, "agreement": "The slab's 5 methods with dispersion agree on the sign, and span 0.33 eV, or 26% of r²SCAN+rVV10's value."}], "states": [{"state": "the path's start", "is": "a minimum", "energy_eV": 0.06, "lengths_Å": {"H128–O98": 3.52, "Mo102–H127": 4.29, "H127–H128": 0.74, "Mo102–O98": 2.27}}, {"state": "saddle 1", "is": "a saddle", "energy_eV": 0.59, "lengths_Å": {"H128–O98": 2.28, "Mo102–H127": 2.45, "H127–H128": 0.75, "Mo102–O98": 3.0}, "angles_deg": {"H127–H128–O98": 152, "Mo102–O98–H128": 55, "H128–H127–Mo102": 88, "O98–Mo102–H127": 65}, "imaginary_wavenumber_per_cm": 251, "bonded_neighbours_Å": {"O98": "Si74 1.57", "Mo102": "11 C at 2.24 to 2.33", "H127": "H128 0.75", "H128": "H127 0.75"}, "bader_charges_e": {"O98": -1.56, "Mo102": 1.4, "H127": -0.04, "H128": 0.04, "sum over the atoms from the gas": 0.0}, "gap_eV": {"r²SCAN+rVV10": 1.82, "HSE06-D3(BJ)": 2.74}, "dipole_e_Å": 0.1}, {"state": "intermediate 1", "is": "a minimum", "energy_eV": 0.16, "lengths_Å": {"H128–O98": 1.9, "Mo102–H127": 1.84, "H127–H128": 0.86, "Mo102–O98": 3.63}, "other_bonds_since_the_reactants": "Mo102–H128 formed"}, {"state": "saddle 2", "is": "a saddle", "energy_eV": 0.19, "lengths_Å": {"H128–O98": 1.5, "Mo102–H127": 1.8, "H127–H128": 0.92, "Mo102–O98": 3.45}, "angles_deg": {"H127–H128–O98": 148, "Mo102–O98–H128": 17, "H128–H127–Mo102": 93, "O98–Mo102–H127": 39}, "imaginary_wavenumber_per_cm": 381, "bonded_neighbours_Å": {"O98": "Si74 1.58", "Mo102": "H127 1.80, H128 2.06, 11 C at 2.26 to 2.32", "H127": "H128 0.92, Mo102 1.80", "H128": "H127 0.92, Mo102 2.06"}, "bader_charges_e": {"O98": -1.52, "Mo102": 1.32, "H127": -0.25, "H128": 0.27, "sum over the atoms from the gas": 0.02}, "gap_eV": {"r²SCAN+rVV10": 2.76, "HSE06-D3(BJ)": 3.61}, "dipole_e_Å": 0.01}, {"state": "the path's end", "is": "a minimum", "energy_eV": -0.12, "lengths_Å": {"H128–O98": 1.01, "Mo102–H127": 1.73, "H127–H128": 1.54, "Mo102–O98": 3.54}, "bonded_neighbours_Å": {"O98": "H128 1.01, Si74 1.61", "Mo102": "H127 1.73, 11 C at 2.27 to 2.32", "H127": "Mo102 1.73", "H128": "O98 1.01"}, "bader_charges_e": {"O98": -1.48, "Mo102": 1.27, "H127": -0.37, "H128": 0.59, "sum over the atoms from the gas": 0.23}, "gap_eV": {"r²SCAN+rVV10": 2.46, "HSE06-D3(BJ)": 3.11}, "dipole_e_Å": -0.4}, {"state": "the product without its by-product", "bonded_neighbours_Å": {"O98": "H128 0.96, Si74 1.63", "H128": "O98 0.96"}, "bader_charges_e": {"O98": -1.43, "H128": 0.62}, "gap_eV": {"r²SCAN+rVV10": 6.19, "HSE06-D3(BJ)": 7.32}, "dipole_e_Å": -0.35}], "vibrations_at_its_top": {"method": "r²SCAN+rVV10, harmonic, with imaginary wavenumbers written as negative", "moving_atoms": "H2MoO", "zero_point_energy_less_the_reactants_eV": 0.09, "wavenumbers_per_cm": [4193, 857, 552, 429, 414, 411, 325, 288, 287, 264, 237, -248]}, "positions_Å": {"saddle 1": "Si74 7.35 1.98 14.90; O98 7.21 3.01 16.08; Mo102 4.34 3.65 16.70; H127 5.98 5.25 17.57; H128 6.52 4.81 17.28", "the product without its by-product": "Si74 7.39 1.82 14.83; O98 7.22 2.83 16.10; H128 6.99 2.45 16.95"}, "notes_on_the_results": {"doubts": ["Its by-product was taken away and the rest relaxed. A short scan of any bond that held it met nothing harder than the reaction itself, but no saddle was searched for, so the rate is an upper limit."]}}, {"sort": "displacement of the fragment's C₆H₆", "equation": "Mo(C₆H₆)(C₆H₆·H)* + H₂ → Mo(C₆H₆·H)(H₂)* + C₆H₆, with further changes of bonds, with the co-reactant's H–H bond parted", "outcome": "DFT joined no sound path from the reactants to the product. Nor did it find a saddle near the proposed top.", "doubts": ["Some of these results are doubtful; see the notes after them."], "values": [{"quantity": "barrier, from the bound molecule to the constrained top", "eV": {"r²SCAN+rVV10": 1.15, "HSE06-D3(BJ)": 1.21, "optB88-vdW": 1.13, "rev-vdW-DF2": 1.21, "ωB97M-V": 1.26}, "agreement": "The slab's 5 methods with dispersion span 0.13 eV, or 11% of r²SCAN+rVV10's value."}, {"quantity": "energy of the constrained top, from the reactants apart", "eV": {"r²SCAN+rVV10": 1.06, "HSE06-D3(BJ)": 1.1, "optB88-vdW": 1.02, "rev-vdW-DF2": 1.12, "ωB97M-V": 1.16}, "agreement": "The slab's 5 methods with dispersion agree on the sign, and span 0.14 eV, or 13% of r²SCAN+rVV10's value."}, {"quantity": "reaction energy with the by-product in the gas, from the reactants apart", "eV": {"r²SCAN+rVV10": 1.17, "HSE06-D3(BJ)": 0.98, "optB88-vdW": 1.32, "rev-vdW-DF2": 1.3, "ωB97M-V": 0.99}, "agreement": "The slab's 5 methods with dispersion agree on the sign, and span 0.34 eV, or 29% of r²SCAN+rVV10's value."}], "states": [{"state": "the constrained top", "lengths_Å": {"Mo102–H128": 2.27, "Mo102–C115": 2.7, "Mo102–C116": 2.94, "Mo102–C117": 2.84, "Mo102–C118": 2.53, "Mo102–C119": 2.28, "Mo102–C120": 2.37, "Mo102–H127": 3.01, "H127–H128": 0.76}, "bonded_neighbours_Å": {"Mo102": "8 C at 2.17 to 2.53, O98 2.18", "C115": "H121 1.08, C120 1.40, C116 1.40", "C116": "H122 1.08, C115 1.40, C117 1.42", "C117": "H123 1.08, C118 1.39, C116 1.42", "C118": "H124 1.08, C117 1.39, C119 1.42, Mo102 2.53", "C119": "H125 1.08, C118 1.42, C120 1.43, Mo102 2.28", "C120": "H126 1.08, C115 1.40, C119 1.43, Mo102 2.37", "H127": "H128 0.76", "H128": "H127 0.76"}, "bader_charges_e": {"Mo102": 1.42, "C115": -0.02, "C116": -0.06, "C117": -0.05, "C118": -0.1, "C119": -0.15, "C120": -0.12, "H127": -0.01, "H128": -0.03}, "gap_eV": {"r²SCAN+rVV10": 1.65, "HSE06-D3(BJ)": 2.48}, "dipole_e_Å": -0.23}, {"state": "the surface after the step", "is": "a minimum", "lengths_Å": {"Mo102–H128": 1.87, "Mo102–H127": 1.68, "H127–H128": 1.85}, "bonded_neighbours_Å": {"Mo102": "H127 1.68, H128 1.87, O98 2.12, O96 2.18, C106 2.15, C107 2.21, C108 2.27, C105 2.34, C103 2.35", "H127": "Mo102 1.68", "H128": "C105 1.22, Mo102 1.87"}, "bader_charges_e": {"Mo102": 1.39, "H127": -0.27, "H128": -0.05}, "gap_eV": {"r²SCAN+rVV10": 1.62, "HSE06-D3(BJ)": 2.76}, "band_edges_from_the_vacuum_eV": {"r²SCAN+rVV10": {"highest_filled": -3.75, "lowest_empty": -2.13}, "HSE06-D3(BJ)": {"highest_filled": -4.42, "lowest_empty": -1.66}}, "dipole_e_Å": -0.41, "other_bonds_since_the_reactants": "O96–Mo102 and C105–H128 formed"}], "notes_on_the_results": {"doubts": ["Its top is no saddle, but a structure on the way that stands in for one, so it's rough.", "By the surface after the step, C105–H128 formed too. The energies include that."]}}, {"sort": "transfer of its hydrogen to the fragment's C₆H₆·H", "equation": "Mo(C₆H₆)(C₆H₆·H)* + H₂ → MoH(C₆H₆)* + C₆H₆·H₂", "reacting_bonds": {"where_the_path's_search_began": "with its hydrogen going to a CH bonded to two C and one Mo", "bonds_to_form": ["H128–C107", "Mo102–H127"], "bonds_to_break": ["H127–H128"], "bonds_free_to_break_or_stay": ["Mo102–C107"]}, "outcome": "Two saddles were found on the path.", "doubts": ["Some of these results are doubtful; see the notes after them."], "values": [{"quantity": "barrier, from the bound molecule to the highest saddle", "eV": {"r²SCAN+rVV10": 0.93, "HSE06-D3(BJ)": 0.91, "optB88-vdW": 1.01, "rev-vdW-DF2": 0.97, "ωB97M-V": 1.0}, "agreement": "The slab's 5 methods with dispersion span 0.10 eV, or 11% of r²SCAN+rVV10's value."}, {"quantity": "energy of the highest saddle, from the reactants apart", "eV": {"r²SCAN+rVV10": 0.84, "HSE06-D3(BJ)": 0.8, "optB88-vdW": 0.9, "rev-vdW-DF2": 0.89, "ωB97M-V": 0.89}, "agreement": "The slab's 5 methods with dispersion agree on the sign, and span 0.10 eV, or 12% of r²SCAN+rVV10's value."}, {"quantity": "reaction energy with all the products on the surface, from the reactants apart", "eV": {"r²SCAN+rVV10": 0.19, "HSE06-D3(BJ)": 0.08, "optB88-vdW": 0.29, "rev-vdW-DF2": 0.33, "ωB97M-V": 0.12}, "agreement": "The slab's 5 methods with dispersion agree on the sign, and span 0.25 eV, or 132% of r²SCAN+rVV10's value."}, {"quantity": "reaction energy with the by-product in the gas, from the reactants apart", "eV": {"r²SCAN+rVV10": 1.67, "HSE06-D3(BJ)": 1.45, "optB88-vdW": 1.72, "rev-vdW-DF2": 1.7, "ωB97M-V": 1.43}, "agreement": "The slab's 5 methods with dispersion agree on the sign, and span 0.29 eV, or 17% of r²SCAN+rVV10's value."}, {"quantity": "desorption energy of the by-product, which includes the surface's relaxation afterwards, with no barrier searched for", "eV": {"r²SCAN+rVV10": 1.48, "HSE06-D3(BJ)": 1.36, "optB88-vdW": 1.43, "rev-vdW-DF2": 1.37, "ωB97M-V": 1.31}, "agreement": "The slab's 5 methods with dispersion agree on the sign, and span 0.17 eV, or 11% of r²SCAN+rVV10's value."}], "notes": ["Where two minima follow each other on the path, the saddle between them wasn't located. They can differ in conformation or in bonding."], "states": [{"state": "saddle 2", "is": "a saddle", "energy_eV": 0.84, "lengths_Å": {"H128–C107": 1.58, "Mo102–H127": 1.66, "H127–H128": 1.75, "Mo102–C107": 2.37}, "angles_deg": {"H127–H128–C107": 93, "Mo102–C107–H128": 48, "H128–H127–Mo102": 62, "C107–Mo102–H127": 71}, "imaginary_wavenumber_per_cm": 739, "bonded_neighbours_Å": {"Mo102": "H127 1.66, H128 1.75, 9 C at 2.20 to 2.39, O98 2.24", "C107": "H113 1.08, C106 1.44, C108 1.48, Mo102 2.37", "H127": "Mo102 1.66", "H128": "Mo102 1.75"}, "bader_charges_e": {"Mo102": 1.41, "C107": -0.07, "H127": -0.17, "H128": -0.13}, "gap_eV": {"r²SCAN+rVV10": 2.84, "HSE06-D3(BJ)": 3.72}, "dipole_e_Å": -0.11, "other_bonds_since_the_reactants": "Mo102–C103 and Mo102–C108 parted"}, {"state": "the path's end", "is": "a minimum", "energy_eV": 0.19, "lengths_Å": {"H128–C107": 1.1, "Mo102–H127": 1.67, "H127–H128": 2.88, "Mo102–C107": 3.18}, "bonded_neighbours_Å": {"Mo102": "H127 1.67, O98 2.14, 8 C at 2.18 to 2.39", "C107": "H128 1.10, H113 1.10, C108 1.49, C106 1.51", "H127": "Mo102 1.67", "H128": "C107 1.10"}, "bader_charges_e": {"Mo102": 1.47, "C107": 0.07, "H127": -0.2, "H128": 0.01}, "gap_eV": {"r²SCAN+rVV10": 2.09, "HSE06-D3(BJ)": 3.09}, "dipole_e_Å": -0.39, "other_bonds_since_the_reactants": "Mo102–C103 and Mo102–C108 parted"}, {"state": "the surface after the step", "is": "a minimum", "lengths_Å": {"Mo102–H127": 1.69}, "bonded_neighbours_Å": {"Mo102": "H127 1.69, O98 1.97, C120 2.17, C118 2.21, C115 2.22, C119 2.25, C117 2.27, C116 2.37", "H127": "Mo102 1.69"}, "bader_charges_e": {"Mo102": 1.37, "H127": -0.3}, "gap_eV": {"r²SCAN+rVV10": 1.33, "HSE06-D3(BJ)": 2.31}, "band_edges_from_the_vacuum_eV": {"r²SCAN+rVV10": {"highest_filled": -4.6, "lowest_empty": -3.27}, "HSE06-D3(BJ)": {"highest_filled": -5.08, "lowest_empty": -2.76}}, "dipole_e_Å": -0.52}], "notes_on_the_results": {"doubts": ["H127–H128 parted between intermediate 1 and intermediate 2, where no saddle was located, so the saddles given are those of other parts of the step."]}}], "rates": {"about": "Rates are by transition-state theory, from each named method's energies on r²SCAN+rVV10's structures, with a value for each temperature. The spread is the range of the methods' logarithms. rev-vdW-DF2 and optB88-vdW are close kin, so their agreement shows little. Gases are ideal, with their translation, rigid rotation, symmetry number and spin. Calculated vibrations are r²SCAN+rVV10's harmonic ones, of the whole molecule and of the surface's light atoms that it engages. A small imaginary one counts as real, and any under 50 cm⁻¹ is raised to that. Estimated vibrations come from a rule of ours, which turns a gas's rigid motions into soft vibrations and is fitted to calculated ones, so their prefactors are only typical ones. On 919 calculated states, most of them outside that fit, it misses the free energy's thermal part by 12% on average (about 13-fold in a rate at 280 °C), and by far more with bulky ligands, so it's shifted to match a like calculated state where there is one. Where H₂ meets a precursor's fragment, the estimate for a top or an added product is instead the median of the like calculated ones, which misses those by 7% on average. Every site is taken to cover 0.2 nm², to match the calculated one, to ignore its neighbours and to trap each molecule that strikes it while it's empty. Desorption follows from that by detailed balance. “At once” marks a constant over kT/h, about 10¹³ s⁻¹, where this theory fails and no spread is given. A reaction's rate is how fast an unreacted site is converted for good, if that were its only reaction. A product can fall back until its by-product leaves, or until a further step uses it up, which is assumed to take a second. Only the time that a site spends unreacted is counted, so a rate can exceed that step's. The rate includes the wait for a molecule, so it can't exceed the collisions, and methods that all reach that limit may still differ on the barrier. Tunnelling, other conformers and a weakly bound molecule's free gliding are left out, so the spread isn't the whole error. These are single steps on an ideal face, and not rates of growth.", "celsius": [150, 250, 350, 450], "gas_pressure_Pa": 10, "log10_collisions_with_a_site_per_second": [5.3, 5.2, 5.2, 5.1], "the_whole_molecule": {"vibrations": "calculated", "entropy_of_adsorption_J_per_mol_K_at_250_C_and_1_bar": -81, "desorption": {"log10_rate_constant_per_second": {"r²SCAN+rVV10": ["at once", "at once", "at once", "at once"], "rev-vdW-DF2": ["at once", "at once", "at once", "at once"], "optB88-vdW": ["at once", "at once", 13.1, 13.1], "HSE06-D3(BJ)": ["at once", "at once", 13.1, 13.1], "ωB97M-V": ["at once", "at once", 13.1, 13.1]}}, "log10_share_of_sites_taken_if_it_did_not_react": {"r²SCAN+rVV10": [-8.0, -8.0, -8.0, -8.0], "rev-vdW-DF2": [-8.0, -8.1, -8.1, -8.1], "optB88-vdW": [-7.8, -7.9, -7.9, -7.9], "HSE06-D3(BJ)": [-7.8, -7.9, -7.9, -7.9], "ωB97M-V": [-7.8, -7.9, -7.9, -7.9], "spread": [0.2, 0.2, 0.2, 0.2]}}, "reactions": [{"equation": "Mo(C₆H₆)(C₆H₆·H)* + H₂ → MoH(C₆H₆)(C₆H₆·H)* + H*, with that H on an atom that held the fragment, and then MoC₁₂H₁₄ leaves to the gas", "vibrations": "calculated and estimated", "over_its_transition_state_from_the_bound_molecule": {"log10_prefactor_per_second_at_250_C": 11.7, "arrhenius_activation_energy_eV_at_250_C": {"r²SCAN+rVV10": 0.69, "rev-vdW-DF2": 0.69, "optB88-vdW": 0.68, "HSE06-D3(BJ)": 0.66, "ωB97M-V": 0.68}, "log10_rate_constant_per_second": {"r²SCAN+rVV10": [3.5, 5.1, 6.1, 6.9], "rev-vdW-DF2": [3.5, 5.1, 6.2, 6.9], "optB88-vdW": [3.6, 5.1, 6.2, 6.9], "HSE06-D3(BJ)": [3.9, 5.4, 6.4, 7.1], "ωB97M-V": [3.6, 5.2, 6.2, 7.0], "spread": [0.4, 0.3, 0.3, 0.2]}}, "log10_reverse_rate_constant_per_second": {"r²SCAN+rVV10": [6.5, 7.9, 8.9, 9.6], "rev-vdW-DF2": [7.3, 8.6, 9.5, 10.1], "optB88-vdW": [8.2, 9.3, 10.1, 10.7], "HSE06-D3(BJ)": [5.1, 6.8, 8.0, 8.9], "ωB97M-V": [6.7, 8.1, 9.1, 9.8], "spread": [3.1, 2.5, 2.1, 1.8]}, "desorption_of_its_by_product": {"log10_prefactor_per_second_at_250_C": 19.2, "arrhenius_activation_energy_eV_at_250_C": {"r²SCAN+rVV10": 1.14, "rev-vdW-DF2": 1.05, "optB88-vdW": 1.38, "HSE06-D3(BJ)": 1.28, "ωB97M-V": 1.23}, "log10_rate_constant_per_second": {"r²SCAN+rVV10": [5.6, 8.2, 10.0, 11.2], "rev-vdW-DF2": [6.7, 9.1, 10.7, 11.8], "optB88-vdW": [2.7, 5.9, 8.0, 9.5], "HSE06-D3(BJ)": [4.0, 6.9, 8.9, 10.3], "ωB97M-V": [4.6, 7.4, 9.3, 10.6], "spread": [4.0, 3.2, 2.7, 2.3]}}, "log10_chance_that_a_colliding_molecule_reacts_before_it_leaves": {"r²SCAN+rVV10": [-10.6, -8.3, -7.1, -6.3], "rev-vdW-DF2": [-10.5, -8.3, -7.1, -6.3], "optB88-vdW": [-15.0, -11.4, -9.0, -7.3], "HSE06-D3(BJ)": [-10.4, -8.0, -6.8, -6.0], "ωB97M-V": [-11.6, -8.7, -7.1, -6.2], "spread": [4.6, 3.4, 2.2, 1.3]}, "log10_rate_per_site_per_second_if_it_were_the_only_reaction": {"r²SCAN+rVV10": [-5.4, -3.1, -1.9, -1.2], "rev-vdW-DF2": [-5.2, -3.1, -2.0, -1.2], "optB88-vdW": [-9.7, -6.2, -3.9, -2.2], "HSE06-D3(BJ)": [-5.1, -2.8, -1.6, -0.9], "ωB97M-V": [-6.3, -3.5, -1.9, -1.0], "spread": [4.6, 3.4, 2.3, 1.3]}}, {"equation": "Mo(C₆H₆)(C₆H₆·H)* + H₂ → Mo(C₆H₆·H)(H₂)* + C₆H₆, with further changes of bonds, with the co-reactant's H–H bond parted", "note": "A constrained structure stands in for its transition state, so its rate is rough.", "vibrations": "calculated and estimated", "over_its_transition_state_from_the_bound_molecule": {"log10_prefactor_per_second_at_250_C": 12.5, "log10_rate_constant_per_second": {"r²SCAN+rVV10": [-1.2, 1.4, 3.2, 4.5], "rev-vdW-DF2": [-1.9, 0.9, 2.7, 4.1], "optB88-vdW": [-1.0, 1.6, 3.3, 4.6], "HSE06-D3(BJ)": [-1.9, 0.9, 2.7, 4.1], "ωB97M-V": [-2.5, 0.3, 2.3, 3.7], "spread": [1.5, 1.3, 1.0, 0.9]}}, "log10_rate_per_site_per_second_if_it_were_the_only_reaction": {"r²SCAN+rVV10": [-9.1, -6.6, -4.8, -3.6], "rev-vdW-DF2": [-10.0, -7.2, -5.4, -4.0], "optB88-vdW": [-9.2, -6.4, -4.7, -3.4], "HSE06-D3(BJ)": [-9.6, -7.0, -5.2, -3.9], "ωB97M-V": [-10.3, -7.5, -5.6, -4.3], "spread": [1.2, 1.1, 0.9, 0.9]}}, {"equation": "Mo(C₆H₆)(C₆H₆·H)* + H₂ → MoH(C₆H₆)* + C₆H₆·H₂", "vibrations": "calculated", "over_its_transition_state_from_the_bound_molecule": {"log10_prefactor_per_second_at_250_C": 11.0, "log10_rate_constant_per_second": {"r²SCAN+rVV10": [0.2, 2.3, 3.7, 4.7], "rev-vdW-DF2": [-0.3, 1.9, 3.3, 4.4], "optB88-vdW": [-0.7, 1.5, 3.0, 4.1], "HSE06-D3(BJ)": [0.5, 2.5, 3.9, 4.8], "ωB97M-V": [-0.6, 1.6, 3.1, 4.2], "spread": [1.2, 1.0, 0.9, 0.7]}}, "log10_rate_per_site_per_second_if_it_were_the_only_reaction": {"r²SCAN+rVV10": [-12.3, -8.4, -5.9, -4.1], "rev-vdW-DF2": [-12.7, -8.8, -6.2, -4.4], "optB88-vdW": [-13.0, -9.0, -6.3, -4.5], "HSE06-D3(BJ)": [-9.7, -6.4, -4.4, -3.2], "ωB97M-V": [-9.5, -6.5, -4.9, -3.8], "spread": [3.5, 2.6, 1.9, 1.3]}}]}, "run_times": ["r²SCAN+rVV10 relaxation, with the learned potential PET-MAD choosing the steps, 16 runs (101 to 128 atoms): 52 to 414 s each on 16 vCPUs (AMD EPYC, Intel Xeon).", "r²SCAN+rVV10 single point, with a search for lower electronic states, 28 runs (101 to 128 atoms): 55 to 417 s each on 16 vCPUs (AMD EPYC, Intel Xeon).", "r²SCAN+rVV10 relaxation of a molecule in the DFT code, with the learned potential PET-MAD choosing the steps, 5 runs (2 to 27 atoms): 13 to 636 s each on 8 vCPUs (AMD EPYC, Intel Xeon).", "r²SCAN+rVV10 single point of a molecule in the DFT code, with a search for lower electronic states, 4 runs (2 to 27 atoms): 18 to 140 s each on 8 vCPUs (AMD EPYC, Intel Xeon).", "search for the step's paths with the learned potential PET-MAD and D3(BJ), 3 runs (128 atoms): 3,434 to 4,031 s each on 16 vCPUs (AMD EPYC, Intel Xeon).", "first guesses at the step's saddles with the learned potential PET-MAD and D3(BJ), 3 runs (128 atoms): 335 to 402 s each on 16 vCPUs (AMD EPYC).", "searches for saddles and their ends with a learned potential, and not DFT, 9 runs (128 atoms): 3 to 439 s each on one shared H100.", "turning groups about their bonds, with no energies, 3 runs: 2 to 3 s each on 4 vCPUs (AMD EPYC, Intel Xeon).", "checks of the proposed structures with the learned potential PET-MAD and D3(BJ), 3 runs (128 atoms): 601 to 779 s each on 8 vCPUs (AMD EPYC).", "r²SCAN+rVV10 search for saddles and their ends in the DFT code, with the learned potential PET-MAD choosing the steps, 3 runs (128 atoms): 1,449 to 4,199 s each on 32 vCPUs (AMD EPYC).", "r²SCAN+rVV10 search for saddles and their ends in the DFT code, with the learned potential PET-MAD choosing the steps, 2 runs (128 atoms): 659 to 1,561 s each on 16 vCPUs (AMD EPYC).", "anneals by molecular dynamics, and relaxations with a learned potential, and not DFT, 3 runs (114 to 128 atoms): 21 to 80 s each on one shared H100.", "rev-vdW-DF2 single point of a molecule in the DFT code, with a search for lower electronic states, 4 runs (2 to 27 atoms): 10 to 62 s each on 8 vCPUs (AMD EPYC, Intel Xeon).", "optB88-vdW single point of a molecule in the DFT code, with a search for lower electronic states, 4 runs (2 to 27 atoms): 10 to 56 s each on 8 vCPUs (AMD EPYC, Intel Xeon).", "HSE06-D3(BJ) single point of a molecule in the DFT code, with a search for lower electronic states, 3 runs (2 to 14 atoms): 9 to 73 s each on 8 vCPUs (AMD EPYC, Intel Xeon).", "ωB97M-V single point of a molecule in the DFT code, with a search for lower electronic states, 3 runs (2 to 14 atoms): 25 to 180 s each on 8 vCPUs (AMD EPYC, Intel Xeon).", "rev-vdW-DF2 single point, with a search for lower electronic states, 4 runs (101 to 128 atoms): 34 to 901 s each on 16 vCPUs (AMD EPYC, Intel Xeon).", "optB88-vdW single point, with a search for lower electronic states, 4 runs (101 to 128 atoms): 32 to 63 s each on 16 vCPUs (AMD EPYC).", "HSE06-D3(BJ) single point, with a search for lower electronic states, 4 runs (101 to 128 atoms): 283 to 2,089 s each on 16 vCPUs (AMD EPYC, Intel Xeon).", "ωB97M-V single point, with a search for lower electronic states, 4 runs (101 to 128 atoms): 339 to 1,731 s each on 16 vCPUs (AMD EPYC).", "rev-vdW-DF2 single points on 5 structures in the DFT code, with a search for lower electronic states (128 atoms): 269 s on 16 vCPUs (AMD EPYC).", "optB88-vdW single points on 5 structures in the DFT code, with a search for lower electronic states (128 atoms): 273 s on 16 vCPUs (AMD EPYC).", "HSE06-D3(BJ) single points on 5 structures in the DFT code, with a search for lower electronic states (128 atoms): 1,150 s on 16 vCPUs (AMD EPYC).", "a run of the DFT code that needed more memory (128 atoms): 3,520 s on 16 vCPUs (Intel Xeon).", "ωB97M-V single points on 5 structures in the DFT code, with a search for lower electronic states (128 atoms): 2,282 s on 32 vCPUs (AMD EPYC).", "search for the lowest product with the learned potential PET-MAD and D3(BJ) (128 atoms): 821 s on 16 vCPUs (AMD EPYC).", "r²SCAN+rVV10 search near a path's top in the DFT code, with the learned potential PET-MAD choosing the steps (128 atoms): 692 s on 16 vCPUs (AMD EPYC).", "rev-vdW-DF2 single points on 4 structures in the DFT code, with a search for lower electronic states (128 atoms): 291 s on 16 vCPUs (Intel Xeon).", "optB88-vdW single points on 4 structures in the DFT code, with a search for lower electronic states (128 atoms): 2,260 s on 16 vCPUs (Intel Xeon).", "HSE06-D3(BJ) single points on 4 structures in the DFT code, with a search for lower electronic states (128 atoms): 775 s on 16 vCPUs (AMD EPYC).", "ωB97M-V single points on 4 structures in the DFT code, with a search for lower electronic states (128 atoms): 3,124 s on 16 vCPUs (AMD EPYC).", "r²SCAN+rVV10 force constants by finite differences in the DFT code, 15 runs (101 to 128 atoms): 115 to 1,261 s each on 16 vCPUs (AMD EPYC, Intel Xeon).", "r²SCAN+rVV10 force constants by finite differences in the DFT code, 4 runs (2 to 27 atoms): 25 to 2,783 s each on 8 vCPUs (AMD EPYC, Intel Xeon).", "r²SCAN+rVV10 force constants by finite differences in the DFT code, 5 runs (114 to 128 atoms): 54 to 650 s each on 32 vCPUs (AMD EPYC, Intel Xeon).", "HSE06-D3(BJ) single point of a molecule in the DFT code, with a search for lower electronic states (27 atoms): 130 s on 16 vCPUs (Intel Xeon).", "ωB97M-V single point of a molecule in the DFT code, with a search for lower electronic states (27 atoms): 128 s on 16 vCPUs (AMD EPYC)."]}